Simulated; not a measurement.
{"formula": "U2Ni3PtSi4", "space_group": "P-4m2", "property": "magnetic ground state among collinear orders", "method": {"name": "r²SCAN", "program": "dft", "known_error": "On compounds of Ce, Yb and the actinides in our tests, it told rightly whether a magnet has a net moment or is an antiferromagnet in 29 of 41, and gave moments to 30 of 43 that have no magnetic order. Its competing phases and elements may have used any of our builds. Put on one zero, their energies agreed within 0.13 meV per atom in nine of ten, but about one magnetic run in fifty ended in another state."}, "notes": ["The moments are spins alone, and a site's is that within a sphere whose radius is about 0.4 of its atom's shortest bond.", "The values with spin–orbit coupling rest on a further run, with no atom moved and the spins started along c. All the others leave it out. A small change in an actinide's spin doesn't show that the coupling matters little.", "A partly filled 5f shell has several states in r²SCAN, and a calculation can end in one that is up to 0.1 eV per atom above the lowest, with another gap and another ranking of the magnetic orders. In our tests, r²SCAN's volumes for metals with moments on uranium ran from 4% too small to 7% too large.", "The moments on uranium are the spins alone, without the orbital moment, which opposes the spin and is usually as large or larger. The real moments on uranium, and their order, may be quite different, and in many such metals they vanish.", "The fillings of the 5f orbitals in these states weren't compared, so some of the difference between them may not be a coupling of the spins.", "DFT can miss strong correlation in the 5f bands of uranium, so the real states at the Fermi level may be quite different.", "r²SCAN can give a metal moments that are too large, or that the real one lacks, and can choose the wrong order."], "caution": "Some of these results are doubtful; see the notes after them.", "values": {"magnetic_order": "antiferromagnetic", "kind_of_order_is_decided_in_this_method": true, "net_moment_μB_per_formula_unit": 0.0, "site_moments_μB": {"U": [2.21, -2.21]}, "with_spin_orbit": {"sizes_of_spin_moments_μB": {"U": 2.01}, "net_spin_moment_μB_per_formula_unit": 0.0}, "without_it_on_the_same_k_points": {"sizes_of_spin_moments_μB": {"U": 2.21}, "net_spin_moment_μB_per_formula_unit": 0.1}, "list_of_orders": [{"order": "the ground state's order (spins opposed in all of the U–U pairs at 4.05 Å, half at 5.41 Å and half at 5.60 Å)", "energy_meV_per_magnetic_atom": -72}, {"order": "spins opposed in none of the U–U pairs at 4.05 Å, all at 5.41 Å and all at 5.60 Å", "energy_meV_per_magnetic_atom": -53}, {"order": "spins opposed in none of the U–U pairs at 4.05 Å, none at 5.41 Å and all at 5.60 Å", "energy_meV_per_magnetic_atom": -35}, {"order": "spins opposed in half of the U–U pairs at 4.05 Å, half at 5.41 Å and half at 5.60 Å", "energy_meV_per_magnetic_atom": -32}, {"order": "parallel spins", "energy_meV_per_magnetic_atom": 0}]}, "structure": {"cell": {"a": 4.059, "c": 9.382}, "sites": [["U", "2g", 0, 0.5, 0.2574], ["Ni", "1a", 0, 0, 0], ["Ni", "2g", 0, 0.5, 0.6174], ["Pt", "1b", 0.5, 0.5, 0], ["Si", "1c", 0.5, 0.5, 0.5], ["Si", "1d", 0, 0, 0.5], ["Si", "2g", 0, 0.5, 0.8595]], "relaxed_in": "r²SCAN", "starting_structure": "a calculated one from the Alexandria database"}, "ground_state": {"method": "r²SCAN", "program": "dft", "energy_above_hull_meV_per_atom": 2}, "notes_on_the_results": {"notes": ["By their coarse meshes of k-points, the list's energies can be several meV off.", "Spins are opposed in all of the U–U pairs at 4.06 Å and in half at 5.38 Å. The spins form alternating (110) layers, 2.9 Å apart.", "This is the lowest state found from nine collinear starts. The list's distances and energies, per U, are from rougher runs with fewer k-points, on the structure relaxed from parallel spins. With the two compared states relaxed and with the full k-points, this state lies 72 meV per U below parallel spins. The list leaves out further states, from −26 up.", "In its magnetic order, a distortion strains the crystal by up to 0.2%, which is averaged out in the structure that is given."]}}